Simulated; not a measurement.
{"formula": "ZnSiO3", "space_group": "C2/c", "property": "surface energy and band edges", "of": {"face": "(0 1 0)", "termination": "Zn (out of ZnO2), with 2 O (out of ZnO2) at 0.25 Å and Zn at 1.45 Å beneath it as cut"}, "method": {"name": "r²SCAN on a slab, with HSE06 for the band edges that are marked so", "program": "dft", "known_error": "In our tests on ten faces, ionisation energies were on average 0.4 eV off in HSE06 and 0.8 in r²SCAN, and up to 1.1 and 1.7 too low (MgO), and seven faces' affinities 0.3 and 0.4 eV off on average, and up to 0.9 and 1.2; the surface energy is untested."}, "notes": ["The cut isn't flat, but goes round some atoms.", "The cut breaks 16.6 Zn–O (2.03 to 2.09 Å) bonds per nm², for the two new faces together.", "The slab is bare and stoichiometric. A learned potential (PET-OMat) chose its cut and starting positions, from which r²SCAN relaxed it, with its middle held. A reconstruction may have been missed.", "The remaining notes are on the crystal's structure and ground state.", "The measured crystal that matches it was made under high pressure, and may be only metastable at normal pressure.", "The gap in r²SCAN is typically 20 to 30% too narrow, by our tests."], "values": {"surface_energy_J_per_m2": 0.83, "ionisation_energy_eV": 7.49, "electron_affinity_eV": 3.28, "ionisation_energy_hse06_eV": 8.38, "electron_affinity_hse06_eV": 2.83, "gap_at_face_eV": 4.21, "tensile_surface_stress_averaged_over_directions_N_per_m": 1.5, "outer_atoms_move_out_from_slab_middle_A": {"Zn": -0.36}}, "structure": {"cell": {"a": 9.8, "b": 9.204, "c": 5.294, "beta": 111.73}, "sites": [["Zn", "4e", 0, 0.109, 0.25], ["Zn", "4e", 0, 0.7661, 0.25], ["Si", "8f", 0.1976, 0.4154, 0.2334], ["O", "8f", 0.1207, 0.2606, 0.1253], ["O", "8f", 0.1231, 0.0865, 0.644], ["O", "8f", 0.1448, 0.4735, 0.4737]], "relaxed_in": "r²SCAN", "starting_structure": "a calculated one from the Materials Project", "slab": {"atoms": 100, "thickness_A": 23.0, "surface_cell": {"a": 5.29, "b": 9.26, "gamma": 100.4}}}, "ground_state": {"method": "r²SCAN", "program": "dft", "energy_above_hull_meV_per_atom": 28, "magnetic_order": "none"}, "notes_on_the_results": {"notes": ["The remaining notes are on the crystal's structure and ground state.", "The crystal's relaxation began in space group P2_1/c with 40 atoms in the primitive cell, and ended within 0.03 Å of the higher symmetry of space group C2/c."]}, "run_times": {"this_property": ["The learned potential PET-OMat, first guess at the structure, which DFT may not use (20 atoms): 13 s on 4 vCPUs (Intel Xeon).", "The learned potential PET-OMat, screening and relaxations of candidate slabs, 3 runs (at most 128 atoms): from 2.5 min (1 face) to 11 min (13 faces) on 16 vCPUs, summing to 17 min.", "r²SCAN relaxation in a fixed cell, 8 runs (cell with vacuum): from 19 s (40 atoms, 12 k-points, 6 steps) to 44 s (100 atoms, 8 k-points, 6 steps) on 16 vCPUs (AMD EPYC), summing to 4.1 min.", "r²SCAN single point, 11 runs (cell with vacuum): from 9 s (40 atoms, 12 k-points) to 41 s (100 atoms, 12 k-points) on 16 vCPUs (AMD EPYC), summing to 4.0 min.", "r²SCAN single point, 5 runs: from 12 s (20 atoms, 48 k-points) to 23 s (40 atoms, 6 k-points, cell with vacuum) on 4 vCPUs, summing to 91 s.", "r²SCAN single point with band energies, 4 runs (12 k-points, cell with vacuum): from 34 s (60 atoms, bands at 29 k-points) to 92 s (100 atoms, bands at 18 k-points) on 16 vCPUs (AMD EPYC), summing to 4.1 min.", "r²SCAN single point with band energies, 2 runs (20 atoms, bands at 1 k-point): 10 s (24 k-points) and 11 s (36 k-points) on 4 vCPUs (Intel Xeon).", "HSE06 single point with band energies (20 atoms, 24 k-points, bands at 1 k-point): 16 s on 16 vCPUs (AMD EPYC).", "HSE06 single point, 4 runs (6 k-points, cell with vacuum): from 36 s (40 atoms) to 72 s (60 atoms) on 16 vCPUs (AMD EPYC), summing to 3.6 min.", "Together these used 8.9 vCPU-hours.", "These runs were for 4 cuts of its faces together."]}}